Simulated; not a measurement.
{"material": "amorphous SiO₂/largely crystalline HfO₂ with an oxide layer of Pr", "family": "dipole layers between amorphous silica and largely crystalline hafnia", "design": {"dopant": "Pr", "codopant": null, "share": 50}, "added_cations_1e14_per_cm2": {"Pr": 7.26}, "method": "Learned potentials made this structure. NEP89 quenched the two films, and PET-MAD relaxed them, and then, with every mass set to 25 u, melted the middle of the stack at 5000 K, held it at 3200 K for 4.5 ps, cooled it to 1400 K in 9 ps and then to 100 K, and relaxed it. r²SCAN in our DFT code at 500 eV (PAW, Γ point, dipole correction) then relaxed it for up to 12 steps, towards 0.12 eV/Å. Atoms tagged 0 stayed where the potentials put them, and those tagged 2 moved as one body. The undoped stacks' and crystalline oxides' values were calculated beforehand in our DFT code, with the same PAW files. A threshold shift is the vacuum step of a blank, which is the same stack with a layer of HfO₂, less this stack's. The learned potential is poor for open 4f shells, so it melted La in place of Pr, and only the DFT relaxation tells the two apart. There Pr is trivalent, with its 4f electrons held in the core, so their levels are left out of the gap.", "check_against_measurements": "This method missed its check: for six elements, differences between mean shifts were 0.32 V off, where 0.25 was allowed and predicting no change gives 0.44. That supports a large change's direction, and not its size. The other quantities are unchecked. No measured shift was compared for Pr.", "limits": "There is no silicon channel, gate metal or fixed charge, and the layer was put at the interface by hand. The potentials have no explicit long-range electrostatics. PET-MAD's energies favour large dipoles more than r²SCAN's do, so it probably exaggerates differences between layers. The slab's free faces can set its gap. The melt's height is fixed by an assumed volume for each oxide, which the added thickness mostly repeats.", "note": "This is one small glass. Its step scatters from glass to glass by 0.6 to 1.2 V, depending on the layer, so only the mean of many is a prediction. A state's shares are as our DFT code divides it among the atoms, and another division would give other shares.", "caution": "Some of these results are doubtful; see the notes after them.", "zero_of_the_shifts": "The blank only adds HfO₂ to HfO₂, which should shift nothing, yet its vacuum step lies 0.26 ± 0.05 V from that of the stack with no layer, for an unknown cause. So the zero of these shifts is unsure by about that much, and those from the blank were mostly more negative than the measured ones.", "threshold_shift_of_all_cells_V": {"mean": -0.682, "standard_error": 0.071, "cells": 128, "mean_from_the_stack_with_no_layer": -0.417}, "r2SCAN": {"vacuum_step_hafnia_less_silica_eV": -0.38, "slab_gap_eV": 4.104, "highest_filled_state_shares": {"O": 0.93, "Si": 0.0, "Hf": 0.07, "Pr": 0.0}, "lowest_empty_state_shares": {"O": 0.43, "Si": 0.01, "Hf": 0.47, "Pr": 0.1}, "threshold_shift_V": -1.322, "largest_force_left_eV_per_angstrom": 0.114, "dopants": {"Pr": {"effective_coordination_number": 5.88, "oxygen_bond_angstrom": 2.439, "share_of_its_oxygens_on_Si": 0.31, "share_of_its_oxygens_on_Hf": 0.69}}, "Si_O_Si_bridges": 44, "oxygens_on_one_Si": 8, "O_O_bonds": 0}, "structure_from_the_learned_potentials": {"cell_angstrom": [10.5, 10.5, 29.0], "elements": "O O O O O Si Si Si Si O Si Si O O O O O O O O Si Si O O Si Si O O O O Si O O Si Si O O Si O O Si Si Si Si O Si O O O O O O Si Si O O O Si O O O O O Si O O O O O Si O O Hf O Hf Hf Hf Hf O O O O O O O O O O O Hf O O O O O O O O O O O O O O Hf Hf Hf O O O O O Hf Hf Hf O O O O O Hf Hf Hf Hf Hf Hf O Hf O Hf Hf O O O O O Hf Hf O O Hf O O O O O O Pr Pr Pr O Pr O Pr Pr O O Pr O O O O Pr O", "tags": "01101001111001001110010101100011110000111111101110000111000000000011100122111121112121122122212112121221121221212121121212212222112211112122211211111111111111111111", "positions_angstrom": [[1.5, 6.109, 8.4], [7.596, 2.405, 9.733], [10.272, 9.437, 11.618], [9.453, 1.032, 5.073], [0.939, 4.926, 14.416], [4.208, 8.184, 6.078], [9.647, 2.476, 5.868], [9.988, 5.549, 13.996], [0.528, 8.406, 10.71], [3.754, 9.343, 10.403], [7.597, 3.995, 9.356], [3.072, 6.487, 8.266], [7.533, 4.379, 7.769], [9.973, 7.173, 14.225], [8.498, 3.562, 5.454], [2.8, 2.696, 7.392], [2.361, 1.748, 9.723], [1.135, 3.931, 10.784], [6.545, 7.653, 13.576], [9.347, 2.106, 7.431], [7.524, 4.675, 6.182], [10.045, 4.066, 11.14], [7.769, 8.031, 7.511], [2.174, 2.017, 12.328], [6.704, 9.218, 7.541], [0.386, 7.246, 8.666], [5.944, 2.737, 12.26], [3.265, 4.152, 5.307], [8.193, 6.123, 5.798], [9.105, 8.671, 5.271], [2.385, 2.847, 10.96], [5.493, 0.657, 10.791], [9.212, 0.521, 9.603], [6.08, 1.1, 12.222], [9.963, 10.041, 5.584], [0.976, 9.902, 5.065], [5.645, 8.907, 6.356], [2.952, 1.328, 8.256], [5.334, 0.299, 13.377], [9.606, 2.494, 11.49], [5.264, 6.712, 13.292], [3.425, 7.832, 10.944], [8.548, 1.515, 10.714], [5.346, 4.043, 11.46], [10.187, 7.061, 10.158], [2.338, 2.895, 5.835], [7.729, 0.789, 11.959], [3.61, 6.727, 9.794], [9.77, 4.971, 12.452], [3.351, 7.867, 7.431], [0.69, 3.065, 5.703], [9.98, 10.101, 7.206], [4.397, 5.188, 5.946], [4.921, 10.211, 9.658], [5.938, 9.16, 8.982], [9.035, 4.532, 9.942], [5.934, 4.643, 5.742], [2.359, 10.478, 5.68], [3.961, 5.355, 7.514], [3.424, 9.337, 5.258], [2.252, 0.192, 7.312], [2.692, 1.472, 5.085], [4.458, 0.77, 8.52], [8.807, 7.499, 6.404], [10.143, 7.243, 7.268], [4.354, 6.725, 5.331], [1.043, 8.688, 9.152], [3.814, 3.686, 10.982], [6.271, 4.492, 10.17], [9.003, 0.622, 7.988], [7.481, 0.161, 7.558], [1.906, 8.006, 11.536], [4.038, 5.011, 23.507], [5.188, 3.26, 23.931], [8.806, 0.402, 16.767], [9.898, 3.384, 17.336], [2.746, 8.466, 19.64], [1.638, 9.833, 16.354], [10.438, 3.27, 23.935], [1.453, 10.131, 20.324], [4.133, 3.965, 16.303], [9.736, 1.601, 18.297], [2.746, 3.268, 23.882], [2.097, 8.402, 17.727], [5.508, 5.012, 22.118], [7.936, 8.405, 18.337], [7.749, 9.984, 15.337], [5.507, 8.513, 22.115], [10.434, 10.269, 23.93], [6.059, 7.383, 18.519], [7.992, 10.268, 23.881], [8.034, 8.517, 21.924], [5.509, 1.515, 22.112], [9.306, 2.087, 15.794], [2.743, 10.265, 23.878], [6.695, 6.968, 16.576], [1.494, 6.894, 20.32], [2.787, 1.52, 21.923], [2.587, 1.288, 15.06], [2.785, 8.519, 21.918], [5.474, 5.265, 12.518], [5.185, 10.264, 23.928], [5.183, 6.762, 23.93], [9.531, 6.457, 19.512], [8.822, 8.275, 20.06], [1.373, 10.27, 22.405], [5.372, 0.422, 18.582], [8.036, 5.016, 21.926], [10.434, 6.766, 23.931], [4.564, 6.372, 14.721], [7.991, 6.77, 23.881], [0.256, 5.383, 17.469], [6.627, 3.264, 22.406], [8.301, 1.295, 19.828], [1.376, 3.27, 22.407], [3.846, 10.255, 19.74], [7.082, 6.842, 20.278], [8.038, 1.519, 21.924], [6.662, 0.043, 20.252], [7.995, 3.267, 23.882], [3.334, 2.168, 16.692], [4.036, 8.513, 23.504], [9.286, 8.517, 23.509], [7.894, 4.89, 19.578], [6.622, 6.764, 22.406], [9.289, 5.016, 23.51], [2.742, 6.769, 23.874], [4.041, 1.514, 23.506], [4.302, 7.195, 19.538], [2.38, 1.287, 19.727], [6.624, 10.265, 22.405], [0.257, 8.519, 22.119], [1.692, 3.251, 20.231], [6.945, 3.228, 20.252], [0.554, 10.366, 14.351], [4.877, 0.903, 16.631], [9.29, 1.519, 23.51], [0.797, 5.184, 19.46], [0.259, 1.522, 22.119], [2.787, 5.014, 21.921], [1.372, 6.768, 22.402], [9.333, 10.163, 20.076], [5.308, 9.092, 17.759], [0.257, 5.018, 22.117], [4.063, 2.205, 18.828], [8.832, 5.043, 15.021], [6.007, 5.285, 18.499], [2.431, 5.573, 16.193], [9.05, 9.195, 13.545], [5.51, 9.162, 15.379], [1.332, 3.182, 16.53], [2.684, 10.266, 13.159], [2.061, 0.79, 17.732], [0.698, 2.424, 14.306], [4.213, 4.537, 19.784], [10.161, 9.38, 16.717], [9.669, 3.837, 19.485], [9.154, 7.001, 16.746], [8.189, 4.532, 17.538], [7.307, 0.999, 18.016], [3.038, 9.102, 15.086], [2.57, 5.153, 18.471], [6.344, 4.83, 15.955], [4.269, 7.583, 12.281]]}, "structure_after_r2SCAN": {"cell_angstrom": [10.5, 10.5, 29.0], "elements": "O O O O O Si Si Si Si O Si Si O O O O O O O O Si Si O O Si Si O O O O Si O O Si Si O O Si O O Si Si Si Si O Si O O O O O O Si Si O O O Si O O O O O Si O O O O O Si O O Hf O Hf Hf Hf Hf O O O O O O O O O O O Hf O O O O O O O O O O O O O O Hf Hf Hf O O O O O Hf Hf Hf O O O O O Hf Hf Hf Hf Hf Hf O Hf O Hf Hf O O O O O Hf Hf O O Hf O O O O O O Pr Pr Pr O Pr O Pr Pr O O Pr O O O O Pr O", "tags": "01101001111001001110010101100011110000111111101110000111000000000011100122111121112121122122212112121221121221212121121212212222112211112122211211111111111111111111", "positions_angstrom": [[1.5, 6.109, 8.4], [7.656, 2.41, 9.728], [10.398, 9.577, 11.498], [9.453, 1.032, 5.073], [1.022, 4.853, 14.194], [4.208, 8.184, 6.078], [9.647, 2.476, 5.868], [10.092, 5.542, 13.835], [0.597, 8.469, 10.65], [3.773, 9.368, 10.413], [7.663, 3.994, 9.34], [3.072, 6.487, 8.266], [7.533, 4.379, 7.769], [10.167, 7.162, 14.107], [8.498, 3.562, 5.454], [2.8, 2.696, 7.392], [2.348, 1.733, 9.698], [1.226, 3.942, 10.73], [6.676, 7.659, 13.392], [9.347, 2.106, 7.431], [7.524, 4.675, 6.182], [10.13, 4.074, 11.048], [7.769, 8.031, 7.511], [2.341, 2.019, 12.252], [6.704, 9.218, 7.541], [0.406, 7.269, 8.652], [5.995, 2.734, 12.212], [3.265, 4.152, 5.307], [8.193, 6.123, 5.798], [9.105, 8.671, 5.271], [2.469, 2.86, 10.896], [5.586, 0.661, 10.734], [9.238, 0.511, 9.585], [6.16, 1.103, 12.172], [9.963, 10.041, 5.584], [0.976, 9.902, 5.065], [5.645, 8.907, 6.356], [2.952, 1.328, 8.256], [5.397, 0.269, 13.29], [9.699, 2.509, 11.436], [5.379, 6.733, 13.2], [3.463, 7.831, 10.919], [8.62, 1.525, 10.701], [5.406, 4.04, 11.408], [10.19, 7.151, 10.133], [2.338, 2.895, 5.835], [7.805, 0.804, 11.94], [3.65, 6.73, 9.771], [9.808, 5.045, 12.284], [3.351, 7.867, 7.431], [0.69, 3.065, 5.703], [9.98, 10.101, 7.206], [4.397, 5.188, 5.946], [4.945, 10.215, 9.646], [5.93, 9.138, 8.968], [9.142, 4.51, 9.823], [5.934, 4.643, 5.742], [2.359, 10.478, 5.68], [3.961, 5.355, 7.514], [3.424, 9.337, 5.258], [2.252, 0.192, 7.312], [2.692, 1.472, 5.085], [4.458, 0.77, 8.52], [8.807, 7.499, 6.404], [10.143, 7.243, 7.268], [4.354, 6.725, 5.331], [1.132, 8.689, 9.09], [3.897, 3.683, 10.86], [6.36, 4.515, 10.157], [9.003, 0.622, 7.988], [7.481, 0.161, 7.558], [1.942, 7.996, 11.494], [4.413, 5.048, 23.26], [5.563, 3.297, 23.685], [9.061, 0.429, 16.544], [10.191, 3.423, 17.098], [3.1, 8.509, 19.434], [1.885, 9.841, 16.188], [10.812, 3.306, 23.689], [1.795, 10.173, 20.09], [4.437, 3.907, 15.955], [10.028, 1.644, 18.053], [3.12, 3.304, 23.636], [2.384, 8.462, 17.559], [5.883, 5.048, 21.871], [8.194, 8.492, 18.116], [7.944, 10.058, 15.144], [5.882, 8.55, 21.868], [10.809, 10.305, 23.684], [6.35, 7.419, 18.324], [8.367, 10.304, 23.634], [8.409, 8.553, 21.677], [5.884, 1.551, 21.866], [9.543, 2.133, 15.58], [3.118, 10.301, 23.631], [6.95, 7.059, 16.372], [1.835, 6.935, 20.075], [3.162, 1.556, 21.676], [2.81, 1.205, 14.893], [3.16, 8.555, 21.672], [5.488, 5.26, 12.462], [5.56, 10.3, 23.681], [5.557, 6.798, 23.683], [9.868, 6.547, 19.157], [9.151, 8.338, 19.797], [1.748, 10.306, 22.158], [5.678, 0.456, 18.36], [8.411, 5.052, 21.679], [10.808, 6.802, 23.685], [4.731, 6.44, 14.66], [8.366, 6.806, 23.634], [0.555, 5.418, 17.157], [7.001, 3.3, 22.159], [8.62, 1.33, 19.587], [1.751, 3.306, 22.16], [4.177, 10.315, 19.541], [7.437, 6.868, 20.038], [8.412, 1.556, 21.678], [7.002, 0.066, 20.012], [8.37, 3.304, 23.636], [3.639, 2.148, 16.451], [4.41, 8.549, 23.257], [9.661, 8.553, 23.262], [8.216, 4.924, 19.347], [6.997, 6.8, 22.16], [9.664, 5.052, 23.263], [3.116, 6.805, 23.627], [4.416, 1.55, 23.26], [4.625, 7.19, 19.381], [2.712, 1.332, 19.497], [6.999, 10.301, 22.159], [0.632, 8.555, 21.872], [2.063, 3.322, 19.973], [7.309, 3.247, 20.007], [0.723, 10.395, 14.174], [5.158, 0.868, 16.397], [9.664, 1.555, 23.263], [1.132, 5.271, 19.153], [0.634, 1.559, 21.872], [3.162, 5.05, 21.674], [1.746, 6.804, 22.156], [9.675, 10.21, 19.817], [5.542, 9.107, 17.596], [0.632, 5.054, 21.87], [4.389, 2.255, 18.568], [8.889, 5.09, 14.817], [6.304, 5.311, 18.282], [2.689, 5.482, 15.873], [9.292, 9.192, 13.473], [5.719, 9.144, 15.236], [1.639, 3.194, 16.288], [2.883, 10.243, 13.016], [2.345, 0.82, 17.532], [0.931, 2.372, 14.154], [4.484, 4.581, 19.57], [10.392, 9.359, 16.491], [10.021, 3.916, 19.225], [9.403, 7.026, 16.575], [8.48, 4.549, 17.324], [7.595, 1.044, 17.783], [3.238, 9.053, 14.921], [2.893, 5.226, 18.167], [6.609, 4.891, 15.813], [4.325, 7.594, 12.238]]}, "notes_on_the_results": {"known_limit": "Where our DFT code holds a lanthanide's 4f shell in the core, it uses pslibrary's PAW files with an added f projector. That projector was set by agreement with VASP, so a repeat in VASP isn't wholly independent. "}, "run_times": ["melt and quench of 2 cells with the learned potential PET-MAD, 64 runs (164 atoms): 1,977 to 4,476 s each on 4 vCPUs (AMD EPYC, Intel Xeon).", "r²SCAN relaxation in our DFT code, 128 runs (164 atoms): 141 to 1,120 s each on 16 vCPUs (AMD EPYC, Intel Xeon).", "HSE06 single point in our DFT code, 4 runs (164 atoms): 504 to 854 s each on 16 vCPUs (AMD EPYC, Intel Xeon)."]}